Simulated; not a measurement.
{"formula": "CaPu2I6", "space_group": "C2/m", "property": "relaxed structure and formation energy", "method": {"name": "r²SCAN+rVV10", "program": "dft", "known_error": "On compounds of Pa to Cm in our tests, with or without rVV10, it missed over 50 measured formation enthalpies by 0.07 to 0.08 eV per atom and 147 volumes by 2.2% on average."}, "notes": ["The values with spin–orbit coupling rest on a further run, with no atom moved and the spins started along c. All the others leave it out. With Pa to Cm we haven't tested the coupling's effect on the formation energy against measurement, and it can differ much between functionals and between programs.", "The hull is built from a list of measured and predicted phases of these elements, in the same method. Most of those were relaxed by a learned potential and then loosely by DFT, which in a few left the potential's cell as it was.", "In our tests the cohesive energies of Th to Cm missed by up to 1 eV per atom.", "The density takes Pu's mass number as 244.", "A label such as I1 counts that element's sites, in the structure's order.", "The formation energy is relative to fcc Ca, distorted δ-Pu (not its usual form, antiferromagnetic in r²SCAN+rVV10, unlike the real metal) and solid I₂.", "Our list of phases has no other structure of this formula, so none was compared.", "A partly filled 5f shell has several states in r²SCAN, and a calculation can end in one that is up to 0.1 eV per atom above the lowest, with another gap and another ranking of the magnetic orders. In our tests, r²SCAN's volumes for metals with moments on plutonium ran from 6% too small to 10% too large. In our tests, r²SCAN put plutonium's dihalides, Pu₂Cl₅ and Pu₂Br₅ 50 to 150 meV per atom below mixtures of the metal and the trihalide. That is doubtful, since a study of the phase diagram of Pu and PuCl₃ found no lower chloride (Los Alamos report LADC-5728).", "The moments on plutonium are the spins alone, without the orbital moment, which opposes the spin and is usually as large or larger. The real moments on plutonium, and their order, may be quite different, and in many such metals they vanish. With five 5f electrons plutonium's real moment is about 1 μB at most, and with six it is zero, so a larger spin here doesn't mean a larger real moment.", "Plutonium has no stable isotope, so this crystal is radioactive.", "Without a U, r²SCAN+rVV10 can turn an insulating oxide or halide with moments into a metal.", "r²SCAN+rVV10 can give a metal moments that are too large, or that the real one lacks, and can choose the wrong order."], "caution": "Some of these results are doubtful; see the notes after them.", "values": {"formation_energy_eV_per_atom": -1.517, "energy_above_hull_meV_per_atom": 33, "cohesive_energy_eV_per_atom": 3.56, "band_gap_eV": 0.0, "states_at_fermi_level_per_eV_per_atom": 0.21, "unenhanced_sommerfeld_coefficient_mJ_per_K2_per_mol_of_atoms": 0.49, "density_g_per_cm3": 5.86, "volume_Å3_per_atom": 40.58, "magnetic_order": "ferrimagnetic", "kind_of_order_is_decided_in_this_method": false, "net_moment_μB_per_formula_unit": 0.02, "formation_energy_with_spin_orbit_eV_per_atom": -1.438, "band_gap_with_spin_orbit_eV": 0.0, "states_at_fermi_level_with_spin_orbit_per_eV_per_atom": 0.56, "dimensions_of_bonding": 2, "is_polar": false, "nearest_neighbours_Å": {"Ca–I": 3.13, "Pu–I": 3.18}, "neighbours": {"Ca": "6 I at 3.13 Å [CaI₆ octahedron]", "Pu": "6 I at 3.18 to 3.22 Å [PuI₆ octahedron]", "I1": "1 Ca at 3.13 Å and 2 Pu at 3.20 Å", "I2": "3 Pu (1 at 3.18 and 2 at 3.19 Å)", "I3": "2 Ca at 3.13 Å and 1 Pu at 3.22 Å"}, "lowest_mixture_of_other_formulas": [{"formula": "PuI2", "space_group": "I4/mmm", "share_of_atoms": 0.667, "formation_energy_eV_per_atom": -1.401, "structure_is_by_analogy": true}, {"formula": "CaI2", "space_group": "P-3m1", "share_of_atoms": 0.333, "formation_energy_eV_per_atom": -1.849, "structure_is_from": "the Materials Project"}], "energy_above_that_mixture_meV_per_atom": 33}, "structure": {"cell": {"a": 16.273, "b": 4.402, "c": 10.472, "beta": 103.12}, "sites": [["Ca", "2a", 0, 0, 0], ["Pu", "4i", 0.3313, 0, 0.662], ["I", "4i", 0.0227, 0, 0.3051], ["I", "4i", 0.3122, 0, 0.3531], ["I", "4i", 0.3608, 0, 0.9766]], "relaxed_in": "r²SCAN+rVV10", "before_relaxation": {"source": "a calculated one from the Alexandria database", "space_group": "C2/m", "cell": {"a": 17.188, "b": 4.447, "c": 11.068, "beta": 108.35}, "sites": [["Ca", "2a", 0, 0, 0], ["Pu", "4i", 0.3293, 0, 0.6553], ["I", "4i", 0.0299, 0, 0.2977], ["I", "4i", 0.3055, 0, 0.3608], ["I", "4i", 0.3648, 0, 0.9614]]}}, "notes_on_the_results": {"notes": ["DFT reaches this structure both by itself and after a learned potential has taken the relaxation's first steps. No distortion of lower symmetry was looked for, except any that an order of spins or orbitals brings, so the crystal may be unstable against one.", "The states at the Fermi level are averaged over about 0.1 eV. Its bands overlap so little that this average may be what gives it most of them, so they and the Sommerfeld coefficient are only rough.", "Another order lies about as low in the rougher runs, and the net moment is small, so the kind of order isn't decided.", "Through its 6 I, Ca shares edges with 2 Ca and 4 Pu. Through its 6 I, Pu shares edges with 2 Ca and 4 Pu.", "The strongest bonds, judged by their lengths, form layers, and the shortest contact between those is I–I at 4.19 Å.", "Its opposed Pu moments are equal, as in an antiferromagnet, and it counts as ferrimagnetic only because the cell that was calculated lacks the symmetry that relates their sites in the structure that is given.", "In its magnetic order, a distortion shifts atoms by up to 0.02 Å, which is averaged out in the structure that is given.", "Any gap is under 0.05 eV, as the valence and conduction bands touch or nearly do. DFT can miss strong correlation in the 5f bands of plutonium, so the real states at the Fermi level may be quite different.", "With spin–orbit coupling it has no gap, as the valence and conduction bands, of both spins together, overlap by at least 0.09 eV. Without it there is none, as they touch. Spin–orbit coupling's change in the states at the Fermi level is so large that it may come from a sharp peak in the density of states, and is then unreliable."]}, "run_times": {"relaxation_and_ground_state": ["The learned potential PET-OMat, first guess at the structure, which DFT may not use (9 atoms): 7 s on 4 vCPUs (AMD EPYC).", "r²SCAN+rVV10 single point, 2 runs (9 atoms, spin-polarised): 5.1 min (24 k-points) and 6.8 min (25 k-points) on 4 vCPUs (Intel Xeon).", "r²SCAN+rVV10 single point, 20 runs (spin-polarised, light settings): from 19 s (9 atoms, 80 k-points) to 13 min (18 atoms, 30 k-points) on 16 vCPUs, summing to 52 min.", "r²SCAN+rVV10 single point, 2 runs (spin-polarised): 25 min (36 atoms, 40 k-points, light settings) and 26 min (18 atoms, 135 k-points) on 32 vCPUs (Intel Xeon).", "r²SCAN+rVV10 relaxation, 6 runs (spin-polarised): from 2.1 min (9 atoms, 48 k-points, 2 steps) to 35 min (9 atoms, 120 k-points, 9 steps) on 16 vCPUs, summing to 65 min.", "r²SCAN+rVV10 relaxation, 2 runs (18 atoms, 135 k-points, spin-polarised): 58 min (6 steps) and 65 min (5 steps) on 32 vCPUs (Intel Xeon).", "r²SCAN+rVV10 relaxation, with its SCF unconverged, 4 runs (spin-polarised): from 86 s (9 atoms, 48 k-points) to 18 min (18 atoms, 135 k-points) on 16 vCPUs, summing to 39 min.", "r²SCAN+rVV10 single point, with its SCF unconverged (18 atoms, 135 k-points, spin-polarised): 5.3 min on 16 vCPUs (AMD EPYC).", "r²SCAN+rVV10 single point with band energies, 3 runs (18 atoms, 135 k-points, spin-polarised): from 15 min (bands at 38 k-points) to 16 min (bands at 31 k-points) on 32 vCPUs (Intel Xeon), summing to 47 min.", "r²SCAN+rVV10 single point with density of states (18 atoms, 48 k-points, 384-point k-mesh for the density of states, spin-polarised): 2.6 min on 16 vCPUs (AMD EPYC).", "r²SCAN+rVV10+SOC single point with density of states (18 atoms, 48 k-points, 384-point k-mesh for the density of states): 32 min on 16 vCPUs (AMD EPYC).", "r²SCAN+rVV10+SOC single point with band energies (18 atoms, 48 k-points, bands at 11 k-points): 22 min on 32 vCPUs (Intel Xeon).", "Together these used 183 vCPU-hours."]}}